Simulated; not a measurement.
{"series": "Capture at the (-1/-2) level of H_i in wurtzite AlN, alone and with a neighbouring defect", "what_changes": "the neighbour", "about": "These values are gathered from the members' own records, and the series may have further members that aren't given here. A pair of members is compared in the methods that have both. The methods disagree on it if two put it in opposite orders, each by more than any stated margin, and it's otherwise too close to tell if one is within that margin. Signs are counted likewise. A percentage is null where the mean size is within the margin. Agreement between methods doesn't show that they're right.", "quantities": [{"quantity": "the level above the valence band, in eV", "methods_and_checks": ["DFT, in supercells of 120 to 224 sites, with the screened hybrid HSE06, r²SCAN with 1/ε∞ of exact exchange (DD-r²SCAN), the middle-range hybrid HISS and plain r²SCAN. Each has its own band edges and its own curves, along the line between the two charges' minima. A small v is a vacancy. HSE06's levels passed their lab check, missing 55 measured ones, mostly in Si, Ge and GaN, by 0.13 eV on average (10% of the gap), while HISS's and r²SCAN's failed it. HSE06's differences within a host missed by 0.14 eV, nearly their own mean size, its only three in oxides were about 0.4 eV too shallow, and no gate oxide or silicon nitride was checked."], "members": [{"member": "v_Al–H_i", "note": "Its own record has further notes.", "HSE06": 2.28, "DD-r²SCAN": 2.86, "HISS": 2.79, "r²SCAN": 1.84}, {"member": "v_N–H_i", "note": "Its own record has further notes.", "HSE06": 5.24, "DD-r²SCAN": 5.92, "HISS": 5.89, "r²SCAN": 4.76}, {"member": "H_i–H_i", "note": "-1 is never the stable charge. Its own record has further notes.", "HSE06": 2.85, "DD-r²SCAN": 3.35, "HISS": 3.25, "r²SCAN": 2.36}, {"member": "Be_Al–H_i", "note": "-1 is never the stable charge. Its own record has further notes.", "HSE06": 2.93, "DD-r²SCAN": 3.43, "HISS": 3.34, "r²SCAN": 2.41}, {"member": "Mg_Al–H_i", "note": "-1 is never the stable charge. Its own record has further notes.", "HSE06": 2.89, "DD-r²SCAN": 3.38, "HISS": 3.29, "r²SCAN": 2.37}, {"member": "Ca_Al–H_i", "note": "-1 is never the stable charge. Its own record has further notes.", "HSE06": 2.82, "DD-r²SCAN": 3.31, "HISS": 3.21, "r²SCAN": 2.32}, {"member": "Zn_Al–H_i", "note": "-1 is never the stable charge. Its own record has further notes.", "HSE06": 2.87, "DD-r²SCAN": 3.36, "HISS": 3.27, "r²SCAN": 2.35}, {"member": "Ge_Al–H_i", "note": "-1 is never the stable charge. Its own record has further notes.", "HSE06": 4.65, "DD-r²SCAN": 5.23, "HISS": 5.14, "r²SCAN": 4.15}], "agreement": {"margin": 0.03, "all methods": {"on_each_member's_sign": {"agree": 8, "disagree": 0}, "on_each_pair's_order": {"agree": 23, "disagree": 0, "too_close_to_tell": 5}}, "DD-r²SCAN against HSE06": {"on_each_member's_sign": {"agree": 8, "disagree": 0}, "on_each_pair's_order": {"agree": 24, "disagree": 0, "too_close_to_tell": 4}, "mean_difference": 0.539, "mean_absolute_difference_as_percent_of_the_mean_size": 16.2, "mean_absolute_difference_in_changes_between_members_as_percent_of_their_mean_size": 6.8}, "HISS against HSE06": {"on_each_member's_sign": {"agree": 8, "disagree": 0}, "on_each_pair's_order": {"agree": 25, "disagree": 0, "too_close_to_tell": 3}, "mean_difference": 0.456, "mean_absolute_difference_as_percent_of_the_mean_size": 13.8, "mean_absolute_difference_in_changes_between_members_as_percent_of_their_mean_size": 8.8}, "r²SCAN against HSE06": {"on_each_member's_sign": {"agree": 8, "disagree": 0}, "on_each_pair's_order": {"agree": 23, "disagree": 0, "too_close_to_tell": 5}, "mean_difference": -0.496, "mean_absolute_difference_as_percent_of_the_mean_size": 15.0, "mean_absolute_difference_in_changes_between_members_as_percent_of_their_mean_size": 2.8}}}, {"quantity": "the mean of the two charges' relaxation energies, in eV", "methods_and_checks": ["DFT, in supercells of 120 to 224 sites, with the screened hybrid HSE06, r²SCAN with 1/ε∞ of exact exchange (DD-r²SCAN), the middle-range hybrid HISS and plain r²SCAN. Each has its own band edges and its own curves, along the line between the two charges' minima. A small v is a vacancy. These missed their lab check: 20 in HSE06, mostly in GaN, were too large by 0.17 eV on average (53% of their mean), as an offset and not a factor, though changes within a host were good to 28%."], "members": [{"member": "v_Al–H_i", "note": "Its own record has further notes.", "HSE06": 0.71, "DD-r²SCAN": 0.82, "HISS": 0.91, "r²SCAN": 0.54}, {"member": "v_N–H_i", "note": "Its own record has further notes.", "HSE06": 0.78, "DD-r²SCAN": 0.83, "HISS": 0.85, "r²SCAN": 0.77}, {"member": "H_i–H_i", "note": "-1 is never the stable charge. Its own record has further notes.", "DD-r²SCAN": 1.23, "HISS": 1.32}, {"member": "Be_Al–H_i", "note": "-1 is never the stable charge. Its own record has further notes.", "DD-r²SCAN": 1.53, "HISS": 1.61, "r²SCAN": 1.3}, {"member": "Mg_Al–H_i", "note": "-1 is never the stable charge. Its own record has further notes.", "HSE06": 1.37, "DD-r²SCAN": 1.48, "HISS": 1.55, "r²SCAN": 1.28}, {"member": "Ca_Al–H_i", "note": "-1 is never the stable charge. Its own record has further notes.", "HSE06": 1.25, "DD-r²SCAN": 1.34, "HISS": 1.41, "r²SCAN": 1.14}, {"member": "Zn_Al–H_i", "note": "-1 is never the stable charge. Its own record has further notes.", "DD-r²SCAN": 1.49, "HISS": 1.56, "r²SCAN": 1.27}, {"member": "Ge_Al–H_i", "note": "-1 is never the stable charge. Its own record has further notes.", "HSE06": 1.32, "DD-r²SCAN": 1.37, "HISS": 1.44, "r²SCAN": 1.25}]}, {"quantity": "the classical barrier to capturing an electron, in eV, where the level is in the gap and the curves give one under 2.5", "methods_and_checks": ["DFT, in supercells of 120 to 224 sites, with the screened hybrid HSE06, r²SCAN with 1/ε∞ of exact exchange (DD-r²SCAN), the middle-range hybrid HISS and plain r²SCAN. Each has its own band edges and its own curves, along the line between the two charges' minima. A small v is a vacancy. These missed their lab check: half of 16 in HSE06 were 0.12 to 2.3 eV where the measured activation energy is under 0.09, so a high one doesn't show that the real capture is slow."], "members": [{"member": "v_Al–H_i", "note": "Its own record has further notes."}, {"member": "v_N–H_i", "note": "Its own record has further notes.", "HSE06": 0.06, "DD-r²SCAN": 0.0, "HISS": 0.0}, {"member": "H_i–H_i", "note": "-1 is never the stable charge. Its own record has further notes."}, {"member": "Be_Al–H_i", "note": "-1 is never the stable charge. Its own record has further notes."}, {"member": "Mg_Al–H_i", "note": "-1 is never the stable charge. Its own record has further notes."}, {"member": "Ca_Al–H_i", "note": "-1 is never the stable charge. Its own record has further notes."}, {"member": "Zn_Al–H_i", "note": "-1 is never the stable charge. Its own record has further notes."}, {"member": "Ge_Al–H_i", "note": "-1 is never the stable charge. Its own record has further notes.", "HSE06": 0.06, "DD-r²SCAN": 0.0, "HISS": 0.0, "r²SCAN": 0.09}]}, {"quantity": "the classical barrier to capturing a hole, in eV, where the level is in the gap and the curves give one under 2.5", "methods_and_checks": ["DFT, in supercells of 120 to 224 sites, with the screened hybrid HSE06, r²SCAN with 1/ε∞ of exact exchange (DD-r²SCAN), the middle-range hybrid HISS and plain r²SCAN. Each has its own band edges and its own curves, along the line between the two charges' minima. A small v is a vacancy. These missed their lab check: half of 16 in HSE06 were 0.12 to 2.3 eV where the measured activation energy is under 0.09, so a high one doesn't show that the real capture is slow."], "members": [{"member": "v_Al–H_i", "note": "Its own record has further notes. HSE06's, DD-r²SCAN's, HISS's and r²SCAN's rest on an extended curve."}, {"member": "v_N–H_i", "note": "Its own record has further notes. HSE06's is over 2.5."}, {"member": "H_i–H_i", "note": "-1 is never the stable charge. Its own record has further notes. HSE06's is not found, as too few points count. r²SCAN's rests on an extended curve. In HSE06 and r²SCAN the carrier moves to other atoms on the way to the valence band, and the curves follow it."}, {"member": "Be_Al–H_i", "note": "-1 is never the stable charge. Its own record has further notes. DD-r²SCAN's, HISS's and r²SCAN's rest on an extended curve."}, {"member": "Mg_Al–H_i", "note": "-1 is never the stable charge. Its own record has further notes. DD-r²SCAN's, HISS's and r²SCAN's rest on an extended curve."}, {"member": "Ca_Al–H_i", "note": "-1 is never the stable charge. Its own record has further notes. HSE06's, DD-r²SCAN's, HISS's and r²SCAN's rest on an extended curve."}, {"member": "Zn_Al–H_i", "note": "-1 is never the stable charge. Its own record has further notes. HSE06's, DD-r²SCAN's and HISS's rest on an extended curve."}, {"member": "Ge_Al–H_i", "note": "-1 is never the stable charge. Its own record has further notes. HSE06's is over 2.5."}]}]}